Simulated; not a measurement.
{"material": "amorphous SiO₂/largely crystalline HfO₂ with an oxide layer of V", "family": "dipole layers between amorphous silica and largely crystalline hafnia", "design": {"dopant": "V", "codopant": null, "share": 50}, "added_cations_1e14_per_cm2": {"V": 7.26}, "method": "Learned potentials made this structure. NEP89 quenched the two films, and PET-MAD relaxed them, and then, with every mass set to 25 u, melted the middle of the stack at 5000 K, held it at 3200 K for 4.5 ps, cooled it to 1400 K in 9 ps and then to 100 K, and relaxed it. r²SCAN at 500 eV (PAW, Γ point, dipole correction) then relaxed it for up to 12 steps, towards 0.12 eV/Å. Atoms tagged 0 stayed where the potentials put them, and those tagged 2 moved as one body. The undoped stacks' and crystalline oxides' values were calculated beforehand in the DFT code, with the same PAW files. A threshold shift is the vacuum step of a blank, which is the same stack with a layer of HfO₂, less this stack's.", "check_against_measurements": "This method missed its check: for six elements, differences between mean shifts were 0.32 V off, where 0.25 was allowed and predicting no change gives 0.44. That supports a large change's direction, and not its size. The other quantities are unchecked. No measured shift was compared for V.", "limits": "There is no silicon channel, gate metal or fixed charge, and the layer was put at the interface by hand. The potentials have no explicit long-range electrostatics. PET-MAD's energies favour large dipoles more than r²SCAN's do, so it probably exaggerates differences between layers. The slab's free faces can set its gap. The melt's height is fixed by an assumed volume for each oxide, which the added thickness mostly repeats.", "note": "This is one small glass. Its step scatters from glass to glass by 0.6 to 1.2 V, depending on the layer, so only the mean of many is a prediction. A state's shares are as the DFT code divides it among the atoms, and another division would give other shares.", "zero_of_the_shifts": "The blank only adds HfO₂ to HfO₂, which should shift nothing, yet its vacuum step lies 0.26 ± 0.05 V from that of the stack with no layer, for an unknown cause. So the zero of these shifts is unsure by about that much, and those from the blank were mostly more negative than the measured ones.", "threshold_shift_of_all_cells_V": {"mean": -0.254, "standard_error": 0.067, "cells": 125, "mean_from_the_stack_with_no_layer": 0.003}, "r2SCAN": {"vacuum_step_hafnia_less_silica_eV": -1.72, "slab_gap_eV": 1.993, "highest_filled_state_shares": {"Si": 0.02, "O": 0.95, "Hf": 0.03, "V": 0.01}, "lowest_empty_state_shares": {"Si": 0.0, "O": 0.24, "Hf": 0.03, "V": 0.73}, "threshold_shift_V": -0.113, "largest_force_left_eV_per_angstrom": 0.499, "dopants": {"V": {"effective_coordination_number": 4.01, "oxygen_bond_angstrom": 1.735, "share_of_its_oxygens_on_Si": 0.19, "share_of_its_oxygens_on_Hf": 0.62}}, "Si_O_Si_bridges": 42, "oxygens_on_one_Si": 13, "O_O_bonds": 0}, "structure_from_the_learned_potentials": {"cell_angstrom": [10.5, 10.5, 30.0], "elements": "Si O O O O Si O Si O O O O O O O O Si O O O O Si Si O Si Si Si Si O O O O O O O O O Si O O O Si Si O O O Si O Si Si Si Si O O Si O O O O O O O Si Si O O Si Si O Si O O Hf O O O Hf O O Hf O Hf Hf Hf O O O Hf Hf Hf O O O O O O O O O O O Hf O Hf Hf O O O Hf Hf O Hf O Hf O O O O O Hf Hf O O O O O Hf O O O O Hf Hf O Hf O O O O O O O Hf Hf O O O V O V O O O V O V V O O O V O O O O O O O O O V V", "tags": "1111100110011010000000000111011101111111110010011001101101101011000000012121111111212112121212121221222211211111112122222122211122122111222212221111111111111111111111111111", "positions_angstrom": [[2.476, 9.71, 10.96], [5.763, 7.896, 12.496], [8.433, 7.732, 13.103], [2.248, 8.157, 10.612], [3.903, 10.293, 10.406], [8.188, 0.898, 6.82], [1.486, 5.811, 5.171], [3.245, 6.217, 13.652], [7.202, 10.156, 12.482], [5.612, 6.841, 7.167], [10.018, 4.666, 8.43], [8.296, 3.639, 9.941], [9.531, 5.354, 13.308], [2.063, 1.444, 7.791], [8.726, 9.271, 10.463], [3.98, 1.221, 5.842], [5.26, 0.381, 6.413], [0.76, 6.857, 7.486], [5.217, 0.581, 8.013], [10.128, 4.132, 5.924], [8.543, 2.496, 7.146], [6.962, 6.324, 7.966], [1.515, 7.2, 6.08], [6.756, 0.891, 6.008], [4.861, 9.972, 9.122], [1.54, 6.775, 11.071], [9.314, 2.403, 10.24], [10.19, 1.947, 12.925], [9.312, 0.175, 5.845], [4.684, 5.536, 13.348], [8.146, 5.982, 11.161], [2.413, 6.156, 12.264], [3.102, 7.544, 6.294], [0.024, 7.055, 11.574], [1.142, 1.767, 13.686], [10.359, 4.435, 15.441], [6.261, 9.439, 9.726], [8.904, 4.308, 14.387], [1.394, 0.073, 10.122], [10.283, 1.758, 9.09], [6.492, 5.48, 9.256], [5.766, 4.359, 13.059], [1.259, 4.335, 5.884], [4.125, 8.691, 8.428], [1.51, 5.77, 9.786], [7.865, 5.227, 7.1], [2.407, 1.551, 6.16], [8.646, 7.785, 19.299], [9.173, 6.525, 12.275], [0.943, 5.465, 8.307], [9.067, 4.085, 7.179], [7.742, 9.169, 9.144], [7.17, 4.599, 13.911], [0.387, 9.993, 7.71], [8.498, 10.474, 11.566], [9.122, 2.762, 13.825], [1.448, 0.438, 5.464], [8.219, 1.3, 10.704], [4.942, 4.286, 16.431], [7.754, 7.709, 8.399], [10.303, 2.729, 11.502], [8.077, 10.421, 8.165], [7.285, 4.796, 10.489], [5.124, 5.634, 17.318], [0.643, 8.482, 5.527], [5.111, 9.277, 6.088], [0.287, 9.986, 6.087], [4.492, 8.036, 6.972], [2.027, 2.975, 5.427], [0.948, 0.635, 8.711], [1.867, 4.512, 7.387], [2.117, 9.918, 12.539], [8.441, 9.631, 23.291], [5.853, 6.097, 20.951], [4.56, 9.624, 24.777], [4.776, 6.994, 16.546], [4.349, 0.738, 20.714], [0.726, 9.681, 20.642], [6.659, 5.651, 17.77], [7.403, 9.437, 19.449], [5.821, 9.792, 20.712], [4.731, 7.864, 20.68], [0.607, 0.87, 24.388], [6.304, 3.212, 15.559], [7.326, 0.882, 23.008], [8.724, 6.051, 21.205], [2.082, 9.652, 17.66], [5.858, 0.877, 24.401], [3.392, 8.325, 16.215], [3.198, 6.115, 23.297], [0.975, 2.26, 20.968], [1.752, 9.617, 24.815], [0.91, 7.875, 19.079], [4.561, 6.119, 24.778], [0.311, 7.04, 15.221], [1.753, 6.114, 24.816], [3.85, 2.649, 21.21], [7.006, 6.131, 24.829], [1.756, 2.616, 24.814], [0.682, 5.9, 20.476], [4.611, 4.374, 22.813], [0.609, 7.868, 24.392], [4.607, 0.872, 22.816], [0.608, 4.367, 24.391], [9.609, 3.822, 17.33], [6.358, 3.792, 20.013], [4.564, 2.626, 24.77], [10.385, 2.854, 19.061], [4.493, 4.53, 20.636], [10.115, 7.792, 20.665], [3.287, 7.702, 14.326], [9.794, 0.918, 20.61], [0.728, 5.099, 17.645], [9.91, 4.308, 20.662], [9.854, 0.882, 22.804], [5.295, 3.028, 13.833], [9.858, 7.876, 22.808], [4.611, 7.867, 22.819], [9.811, 9.631, 24.762], [5.857, 4.377, 24.403], [8.444, 6.13, 23.297], [9.728, 1.86, 16.57], [7.329, 7.879, 23.011], [7.007, 2.628, 24.823], [7.003, 9.628, 24.82], [3.333, 9.511, 21.155], [2.09, 6.11, 18.922], [3.303, 8.015, 19.184], [2.08, 0.867, 23.0], [9.812, 6.125, 24.77], [8.803, 2.661, 21.24], [8.442, 2.631, 23.292], [3.197, 9.618, 23.298], [8.732, 9.611, 21.11], [7.334, 6.142, 19.539], [3.093, 0.027, 14.964], [9.855, 4.379, 22.807], [2.084, 7.866, 23.007], [7.328, 4.384, 23.012], [2.08, 4.367, 23.002], [7.293, 2.769, 17.647], [9.814, 2.627, 24.764], [5.86, 7.874, 24.406], [3.196, 2.619, 23.293], [1.585, 1.861, 17.538], [6.142, 7.864, 19.22], [6.177, 1.199, 15.757], [0.376, 0.736, 17.046], [0.582, 10.258, 15.442], [6.921, 8.614, 13.276], [8.832, 4.776, 18.99], [2.212, 6.868, 16.978], [10.223, 0.177, 18.515], [1.085, 5.8, 15.817], [2.457, 3.907, 19.434], [1.711, 2.39, 19.383], [1.718, 0.144, 14.132], [2.63, 0.831, 19.564], [6.154, 4.223, 11.494], [4.752, 9.704, 16.992], [6.214, 10.093, 16.284], [7.914, 1.017, 19.628], [9.715, 0.394, 12.59], [4.172, 5.484, 18.678], [8.15, 4.112, 15.886], [2.394, 5.317, 14.745], [6.44, 8.97, 14.955], [5.353, 1.482, 19.051], [7.414, 9.892, 17.466], [3.32, 6.163, 21.095], [6.804, 2.33, 19.153], [2.021, 9.293, 19.317]]}, "structure_after_r2SCAN": {"cell_angstrom": [10.5, 10.5, 30.0], "elements": "Si O O O O Si O Si O O O O O O O O Si O O O O Si Si O Si Si Si Si O O O O O O O O O Si O O O Si Si O O O Si O Si Si Si Si O O Si O O O O O O O Si Si O O Si Si O Si O O Hf O O O Hf O O Hf O Hf Hf Hf O O O Hf Hf Hf O O O O O O O O O O O Hf O Hf Hf O O O Hf Hf O Hf O Hf O O O O O Hf Hf O O O O O Hf O O O O Hf Hf O Hf O O O O O O O Hf Hf O O O V O V O O O V O V V O O O V O O O O O O O O O V V", "tags": "1111100110011010000000000111011101111111110010011001101101101011000000012121111111212112121212121221222211211111112122222122211122122111222212221111111111111111111111111111", "positions_angstrom": [[2.527, 9.697, 10.928], [6.069, 7.437, 12.226], [8.64, 7.454, 13.108], [2.275, 8.136, 10.634], [3.928, 10.324, 10.388], [8.188, 0.898, 6.82], [1.486, 5.811, 5.171], [3.366, 5.857, 13.624], [7.324, 9.852, 12.542], [5.612, 6.841, 7.167], [10.018, 4.666, 8.43], [8.276, 3.489, 9.834], [9.592, 5.024, 13.395], [2.063, 1.444, 7.791], [8.758, 9.176, 10.405], [3.98, 1.221, 5.842], [5.26, 0.381, 6.413], [0.76, 6.857, 7.486], [5.217, 0.581, 8.013], [10.128, 4.132, 5.924], [8.543, 2.496, 7.146], [6.962, 6.324, 7.966], [1.515, 7.2, 6.08], [6.756, 0.891, 6.008], [4.861, 9.972, 9.122], [1.732, 6.681, 11.083], [9.267, 2.272, 10.226], [10.217, 1.735, 12.829], [9.312, 0.175, 5.845], [4.792, 5.121, 13.474], [8.474, 5.759, 11.11], [2.79, 6.056, 12.125], [3.102, 7.544, 6.294], [0.292, 6.792, 11.807], [1.134, 1.687, 13.631], [10.414, 3.931, 15.41], [6.265, 9.438, 9.725], [8.939, 3.914, 14.423], [1.413, 0.048, 10.118], [10.232, 1.679, 9.06], [6.591, 5.496, 9.311], [5.972, 4.082, 13.11], [1.259, 4.335, 5.884], [4.125, 8.691, 8.428], [1.577, 5.746, 9.763], [7.865, 5.227, 7.1], [2.407, 1.551, 6.16], [8.852, 6.847, 19.217], [9.397, 6.214, 12.344], [0.943, 5.465, 8.307], [9.067, 4.085, 7.179], [7.737, 9.159, 9.12], [7.267, 4.373, 14.106], [0.387, 9.993, 7.71], [8.531, 10.31, 11.559], [9.047, 2.422, 13.702], [1.448, 0.438, 5.464], [8.19, 1.179, 10.777], [5.072, 3.5, 16.325], [7.754, 7.709, 8.399], [10.3, 2.597, 11.452], [8.077, 10.421, 8.165], [7.425, 4.726, 10.462], [5.325, 4.785, 17.284], [0.643, 8.482, 5.527], [5.111, 9.277, 6.088], [0.287, 9.986, 6.087], [4.492, 8.036, 6.972], [2.027, 2.975, 5.427], [0.948, 0.635, 8.711], [1.867, 4.512, 7.387], [2.375, 9.915, 12.529], [8.628, 8.651, 23.233], [6.036, 5.138, 20.904], [4.747, 8.644, 24.719], [5.069, 6.224, 16.611], [4.545, -0.226, 20.663], [0.91, 8.72, 20.631], [6.851, 4.688, 17.748], [7.57, 8.482, 19.349], [6.012, 8.816, 20.649], [4.922, 6.9, 20.609], [0.793, -0.111, 24.33], [6.47, 2.506, 15.417], [7.513, -0.098, 22.95], [8.906, 5.106, 21.153], [2.212, 8.764, 17.647], [6.045, -0.103, 24.343], [3.629, 7.505, 16.425], [3.385, 5.135, 23.239], [1.133, 1.307, 20.944], [1.938, 8.637, 24.757], [1.179, 6.932, 19.108], [4.748, 5.138, 24.721], [0.426, 6.544, 15.543], [1.94, 5.134, 24.758], [3.996, 1.668, 21.144], [7.193, 5.15, 24.771], [1.943, 1.635, 24.757], [0.853, 4.94, 20.432], [4.798, 3.394, 22.756], [0.796, 6.887, 24.334], [4.794, -0.108, 22.758], [0.795, 3.387, 24.333], [9.832, 3.054, 17.249], [6.504, 2.812, 19.975], [4.75, 1.646, 24.712], [10.76, 2.151, 18.978], [4.676, 3.566, 20.578], [10.295, 6.825, 20.611], [3.459, 7.236, 14.494], [9.978, -0.082, 20.557], [0.925, 4.298, 17.582], [10.082, 3.36, 20.614], [10.04, -0.099, 22.746], [5.638, 2.582, 13.62], [10.045, 6.896, 22.75], [4.798, 6.886, 22.761], [9.998, 8.65, 24.704], [6.044, 3.397, 24.345], [8.631, 5.15, 23.239], [10.119, 1.153, 16.526], [7.516, 6.898, 22.953], [7.193, 1.648, 24.765], [7.19, 8.648, 24.762], [3.512, 8.527, 21.096], [2.3, 5.175, 18.9], [3.576, 7.203, 19.033], [2.267, -0.113, 22.942], [9.999, 5.145, 24.712], [8.991, 1.686, 21.15], [8.629, 1.651, 23.234], [3.384, 8.638, 23.24], [8.909, 8.635, 21.045], [7.522, 5.202, 19.5], [3.447, 0.709, 14.652], [10.042, 3.399, 22.75], [2.271, 6.885, 22.949], [7.515, 3.404, 22.955], [2.267, 3.386, 22.944], [7.38, 1.827, 17.582], [10.001, 1.647, 24.706], [6.046, 6.894, 24.348], [3.383, 1.638, 23.235], [2.011, 1.096, 17.56], [6.337, 6.902, 19.157], [6.484, 0.466, 15.528], [0.79, 0.04, 17.041], [1.252, 9.875, 15.409], [7.079, 8.214, 13.152], [8.98, 3.809, 18.952], [2.501, 5.917, 16.975], [10.578, -0.53, 18.532], [1.198, 5.206, 15.813], [2.727, 3.044, 19.477], [1.948, 1.526, 19.427], [2.073, 0.243, 14.059], [2.804, -0.137, 19.568], [6.385, 4.172, 11.56], [4.774, 9.179, 16.736], [6.332, 9.4, 16.141], [8.143, 0.038, 19.523], [9.829, 0.174, 12.481], [4.386, 4.607, 18.646], [8.28, 3.332, 15.906], [2.331, 4.913, 14.492], [6.506, 8.256, 14.841], [5.563, 0.495, 19.025], [7.434, 9.033, 17.39], [3.504, 5.246, 21.015], [7.011, 1.374, 19.096], [2.225, 8.423, 19.32]]}, "run_times": ["melt and quench of 2 cells with the learned potential PET-MAD, 64 runs (172 atoms): 2,081 to 5,936 s each on 4 vCPUs (AMD EPYC, Intel Xeon).", "r²SCAN relaxation, 128 runs (172 atoms): 104 to 733 s each on 16 vCPUs (AMD EPYC, Intel Xeon).", "HSE06 single point, 4 runs (172 atoms): 557 to 805 s each on 16 vCPUs (AMD EPYC)."]}